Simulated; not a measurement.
{"material": "Hf6PtAl2", "space_group": "P-62m (189)", "method": "Plane-wave PAW DFT in our DFT code, on a perfect, fully ordered crystal, which may really be disordered, or stable only at another pressure or temperature. The main method, r²SCAN, relaxed it at 0 K within its space group, and searched its primitive cell for a lower electronic or magnetic state. Its Fermi surface is in r²SCAN, PBEsol, LAK (the meta-GGA of Lebeda, Aschebrock and Kümmel), HSE06 and r²SCAN with spin–orbit coupling, all from that structure and any moments, with no further search. Spin–orbit coupling is left out unless it's named. The interpolated bands were cut into sheets at a row of energies, for a thermal mean at 295 K, and Chambers's formula was summed over the electrons' semiclassical orbits on them, without magnetic breakdown. Except in any section on phonons, the scattering isn't calculated. Every state is assumed to have either the same mean free path λ or the same relaxation time, whose size then cancels from the weak-field Hall coefficient. In r²SCAN with spin–orbit coupling the sheets are the program's coarser ones, since the run with the usual ones failed. The Hall tensors for assumed scattering in r²SCAN with spin–orbit coupling, at 295 K, and any bands' parts of them, come instead from further runs, in which our own code summed the weak-field limit of Chambers's formula over the sheets' triangles, with no orbits. Those sheets were cut at the usual accuracy, though in r²SCAN with spin–orbit coupling without the program's optional refinement.", "definitions": "The Hall tensor R is that of E = (R B) × J, and is negative for electrons. Its mean is a third of its trace. The Hall density is 1/|eR|, from that mean, and counts the carriers only for a single round pocket. ρλ is the resistivity times an equal path, and its mean is that of the mean conductivity. The Hall mobility is the size of the mean R over the mean resistivity, so in an anisotropic metal it mixes directions. It's left out where the anisotropy is extreme, or puts it above the mobility for every choice of axes. The ballistic conductance is per area of the named plane. x lies along a, y in the plane of a and b, and z at right angles to both.", "tests": "Our tests, as shares of a Hall tensor's largest component (or of 0.5e-10 m³/C, if that is more), for assumed scattering: in the main method, finer meshes and sheets moved about 4,000 metals' tensors at 0 K by a median 0.3%, about one in 100 by over 10%, and the worst by 56%. Our own sum over the triangles stands in for the orbits where the usual sheets failed, where ρλ differs over tenfold between directions, or where the tensors at 0 and 295 K lie very far apart. In PBEsol, VASP with BoltzTraP2 repeated 131 cells of up to 8 atoms within a median 2.5% for equal paths and 5% for equal times, though a tenth were over about 20% off, and the worst 73%. The finer settings moved the mean transverse magnetoresistance at 100 T nm by a median 0.3% of itself and up to 20%, where it's over 0.001%. HSE06's k-mesh is twice as coarse as the others', and neither it nor the phonons' meshes were tested.", "lab_check": "Our Hall coefficients missed their lab check, which was fixed beforehand for equal paths. In 15 nonmagnetic compounds at room temperature, two of them silicides and none an aluminide, the main method's differed from the measured ones by a median 59%, with one sign wrong, and 5 of 14 elements' signs were wrong too. For equal times the compounds' differed by 57%, with no sign wrong. With the phonons' own scattering they differed by 39%, with no sign wrong, in the 14 that gave a value. Most of the measurements are of films or were read off figures, and three doubtful ones were left out. Other studies of three of our worst misses, which we looked for only afterwards, differ from those used by up to tenfold and lie nearer to ours, so these figures may overstate our errors up to twofold.", "doubts": ["Some of these results are doubtful; see the notes after them."], "with_the_phonons'_scattering": "Its phonons weren't calculated, so its stability is unchecked too.", "Hall_coefficient_at_295_K_for_assumed_scattering_1e-10_m3_C": {"r²SCAN": {"equal_mean_free_paths": {"field along a": -2.96, "field along c": 18.9, "mean": 4.34}, "equal_relaxation_times": {"field along a": -2.88, "field along c": 12.9, "mean": 2.37}}, "PBEsol": {"equal_mean_free_paths": {"field along a": -2.17, "field along c": 14.5, "mean": 3.4}, "equal_relaxation_times": {"field along a": -2.5, "field along c": 10.7, "mean": 1.91}}, "LAK": {"equal_mean_free_paths": {"field along a": -4.01, "field along c": 20.3, "mean": 4.08}, "equal_relaxation_times": {"field along a": -3.04, "field along c": 14.7, "mean": 2.86}}, "HSE06": {"equal_mean_free_paths": {"field along a": -4.07, "field along c": 20.0, "mean": 3.96}, "equal_relaxation_times": {"field along a": -3.0, "field along c": 15.2, "mean": 3.08}}, "r²SCAN with spin–orbit coupling": {"equal_mean_free_paths": {"field along a": -2.85, "field along c": 19.9, "mean": 4.75}, "equal_relaxation_times": {"field along a": -2.66, "field along c": 14.1, "mean": 2.91}}}, "its_mean_for_equal_paths": {"sign": "All 5 methods with a value have it positive, though they share that assumption.", "range_across_methods_1e-10_m3_C": 1.35, "as_percent_of_their_mean_size": 33.0}, "from_that_mean": {"r²SCAN": {"sign": "as of holes", "Hall_density_1e22_per_cm3": 1.44, "Hall_density_per_atom": 0.29, "Hall_mobility_for_each_nm_of_path_cm2_V_s": 2.98}, "PBEsol": {"sign": "as of holes", "Hall_density_1e22_per_cm3": 1.83, "Hall_density_per_atom": 0.37, "Hall_mobility_for_each_nm_of_path_cm2_V_s": 2.49}, "LAK": {"sign": "as of holes", "Hall_density_1e22_per_cm3": 1.53, "Hall_density_per_atom": 0.308, "Hall_mobility_for_each_nm_of_path_cm2_V_s": 2.74}, "HSE06": {"sign": "as of holes", "Hall_density_1e22_per_cm3": 1.58, "Hall_density_per_atom": 0.318, "Hall_mobility_for_each_nm_of_path_cm2_V_s": 2.67}, "r²SCAN with spin–orbit coupling": {"sign": "as of holes", "Hall_density_1e22_per_cm3": 1.32, "Hall_density_per_atom": 0.265, "Hall_mobility_for_each_nm_of_path_cm2_V_s": 3.26}}, "by_band_in_r²SCAN_for_equal_paths": {"about": "The bands near the Fermi level, upwards in energy, but for those with next to no part. Two that a screw axis sticks together on a face of the zone count as one.", "bands": [{"percent_of_the_conductivity": 14.0, "part_of_the_mean_Hall_coefficient_1e-10_m3_C": 0.021}, {"percent_of_the_conductivity": 14.0, "part_of_the_mean_Hall_coefficient_1e-10_m3_C": -0.09}, {"percent_of_the_conductivity": 14.2, "part_of_the_mean_Hall_coefficient_1e-10_m3_C": 0.103}, {"percent_of_the_conductivity": 16.5, "part_of_the_mean_Hall_coefficient_1e-10_m3_C": 1.47}, {"percent_of_the_conductivity": 17.0, "part_of_the_mean_Hall_coefficient_1e-10_m3_C": 1.77}, {"percent_of_the_conductivity": 18.0, "part_of_the_mean_Hall_coefficient_1e-10_m3_C": 2.25}, {"percent_of_the_conductivity": 6.3, "part_of_the_mean_Hall_coefficient_1e-10_m3_C": -1.19}]}, "magnetoresistance": {"about": "The rise of the resistivity in a field, in % and to no finer than 0.001, for equal paths. It depends only on the field times the path. A mean is over fields and currents along x, y and z. These values have no lab check.", "transverse_mean": {"r²SCAN": {"100 T nm": 1.1, "1000 T nm": 34.0}, "PBEsol": {"100 T nm": 1.4, "1000 T nm": 32.0}, "LAK": {"100 T nm": 0.94, "1000 T nm": 33.0}, "HSE06": {"100 T nm": 0.84, "1000 T nm": 32.0}, "r²SCAN with spin–orbit coupling": {"100 T nm": 0.98, "1000 T nm": 31.0}}, "longitudinal_mean": {"r²SCAN": {"100 T nm": 0.7, "1000 T nm": 18.0}, "PBEsol": {"100 T nm": 0.85, "1000 T nm": 17.0}, "LAK": {"100 T nm": 0.6, "1000 T nm": 21.0}, "HSE06": {"100 T nm": 0.54, "1000 T nm": 20.0}, "r²SCAN with spin–orbit coupling": {"100 T nm": 0.58, "1000 T nm": 17.0}}, "in_r²SCAN_at_100_T_nm": {"field along x": {"current along x": 1.0, "current along y": 2.8, "current along z": 0.22}, "field along y": {"current along x": 2.8, "current along y": 1.1, "current along z": 0.22}, "field along z": {"current along x": 0.43, "current along y": 0.43, "current along z": 0.01}}}, "Fermi_surface": {"r²SCAN": {"rho_lambda_1e-16_ohm_m2": {"along a": 46.4, "along c": 6.13, "mean": 14.5}, "mean_speed_1e5_m_s": 4.37, "ballistic_conductance_1e15_S_m2": {"(0001)": 0.884, "(10-10)": 0.233, "(11-20)": 0.233, "(10-11)": 0.807}}, "PBEsol": {"rho_lambda_1e-16_ohm_m2": {"along a": 34.7, "along c": 6.18, "mean": 13.7}, "mean_speed_1e5_m_s": 3.89, "ballistic_conductance_1e15_S_m2": {"(0001)": 0.889, "(10-10)": 0.281, "(11-20)": 0.281, "(10-11)": 0.821}}, "LAK": {"rho_lambda_1e-16_ohm_m2": {"along a": 59.5, "along c": 5.96, "mean": 14.9}, "mean_speed_1e5_m_s": 4.72, "ballistic_conductance_1e15_S_m2": {"(0001)": 0.899, "(10-10)": 0.204, "(11-20)": 0.205, "(10-11)": 0.813}}, "HSE06": {"rho_lambda_1e-16_ohm_m2": {"along a": 58.6, "along c": 5.94, "mean": 14.8}, "mean_speed_1e5_m_s": 5.32, "ballistic_conductance_1e15_S_m2": {"(0001)": 0.903, "(10-10)": 0.205, "(11-20)": 0.206, "(10-11)": 0.817}}, "r²SCAN with spin–orbit coupling": {"rho_lambda_1e-16_ohm_m2": {"along a": 49.6, "along c": 6.04, "mean": 14.6}, "mean_speed_1e5_m_s": 4.27, "ballistic_conductance_1e15_S_m2": {"(0001)": 0.89, "(10-10)": 0.223, "(11-20)": 0.224, "(10-11)": 0.812}}}, "at_0_K": {"Hall_coefficient_1e-10_m3_C": {"r²SCAN": {"equal_mean_free_paths": {"field along a": -3.28, "field along c": 18.4, "mean": 3.93}, "equal_relaxation_times": {"field along a": -2.97, "field along c": 12.9, "mean": 2.31}}}, "largest_change_of_a_component_with_finer_meshes_and_sheets_in_r²SCAN": {"equal_mean_free_paths": {"1e-10_m3_C": 0.05, "percent_of_the_largest_component": 0.3}, "equal_relaxation_times": {"1e-10_m3_C": 0.02, "percent_of_the_largest_component": 0.2}}}, "copper_calculated_likewise": {"Hall_coefficient_at_295_K_1e-10_m3_C": {"with_the_phonons'_scattering": {"r²SCAN": -0.399, "PBEsol": -0.389, "RPBE": -0.477}, "equal_mean_free_paths": {"r²SCAN": -0.357, "PBEsol": -0.358, "LAK": -0.35, "HSE06": -0.375}, "equal_relaxation_times": {"r²SCAN": -0.452, "PBEsol": -0.453, "LAK": -0.444, "HSE06": -0.472}}, "transverse_magnetoresistance_at_100_T_nm_percent": {"r²SCAN": 0.027, "PBEsol": 0.027, "LAK": 0.027, "HSE06": 0.028}}, "structure_in_r²SCAN": {"conventional_cell": {"lengths_A": [7.9191, 7.9191, 3.34], "angles_deg": [90.0, 90.0, 120.0]}, "primitive_vectors_A": [[7.9191, 0.0, 0.0], [-3.9596, 6.8582, 0.0], [0.0, 0.0, 3.34]], "fractional_sites": [["Hf", 0.399, 0.0, 0.0], ["Hf", 0.0, 0.399, 0.0], ["Hf", 0.601, 0.601, 0.0], ["Hf", 0.7333, 0.0, 0.5], ["Hf", 0.0, 0.7333, 0.5], ["Hf", 0.2667, 0.2667, 0.5], ["Pt", 0.0, 0.0, 0.0], ["Al", 0.3333, 0.6667, 0.5], ["Al", 0.6667, 0.3333, 0.5]]}, "notes_on_the_results": {"doubts": ["In HSE06 the program warned of a possible lower state, with a gap or unpaired spins, though true metals can get that warning too. None was searched for.", "In r²SCAN its ρλ differs 7.6-fold between directions, so a polycrystal's Hall coefficient can lie far from this mean."]}, "run_times": ["r²SCAN relaxation of the crystal, with a search for lower electronic states, in our DFT code (9 atoms): 306 s on 32 vCPUs (Intel Xeon).", "r²SCAN Fermi sheets at 295 K, with their orbits in a magnetic field, in our DFT code (9 atoms): 274 s on 16 vCPUs (AMD EPYC).", "r²SCAN Fermi sheets at 0 K, with their orbits in a magnetic field, in our DFT code, 2 runs (9 atoms): 32 to 97 s each on 16 vCPUs (AMD EPYC).", "PBEsol Fermi sheets at 295 K, with their orbits in a magnetic field, in our DFT code (9 atoms): 100 s on 16 vCPUs (AMD EPYC 9R45).", "LAK Fermi sheets at 295 K, with their orbits in a magnetic field, in our DFT code (9 atoms): 62 s on 16 vCPUs (AMD EPYC 9R45).", "HSE06 Fermi sheets at 295 K, with their orbits in a magnetic field, in our DFT code (9 atoms): 190 s on 16 vCPUs (AMD EPYC).", "r²SCAN with spin–orbit coupling Fermi sheets at 295 K, with their orbits in a magnetic field, in our DFT code, in which at least one calculation stopped for want of memory: 159 s on 16 vCPUs (AMD EPYC).", "r²SCAN with spin–orbit coupling Fermi sheets at 295 K, with their orbits in a magnetic field, in our DFT code (9 atoms): 92 s on 16 vCPUs (AMD EPYC 9R45).", "r²SCAN with spin–orbit coupling Fermi sheets at 295 K, for the sum over their triangles, in our DFT code (9 atoms): 209 s on 16 vCPUs (AMD EPYC)."]}